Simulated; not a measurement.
{"property": "energy of a planar fault", "host": "C", "host_structure": "diamond-cubic", "fault": "intrinsic stacking fault on (1 1 1)", "condition": "+3% of normal strain", "series": ["The intrinsic stacking fault on (1 1 1) in diamond-cubic C, by normal strain"], "definition": "The energy is the excess over the perfect crystal, for each unit of the fault's area. The strain lies along the normal, with the plane's lattice held. Every functional's energy is at r²SCAN's constant normal stress, and counts the work done against that, which is most of the strain's effect, so their agreement on it says little.", "method": "r²SCAN, with plane waves and PAW, in a periodic cell of 46 atoms with no vacuum, and one fault in its 49 Å. The stacking defines the structure, so none was searched for. The atoms and the cell relaxed along the normal, keeping the threefold symmetry. The plane waves faded out smoothly about a cutoff of 390 eV, with Gaussian smearing of 0.01 eV, and energies are taken to zero width. It was relaxed on 11×11×1 k-points, and its energy is on 18×18×1. The DFT code's search for lower electronic states ran on each final structure, and included magnetic ones. HSE06, PBEsol and LDA repeated it as single points on r²SCAN's structures, at 390, 390 and 390 eV. The structures were scaled by 0.998 for PBEsol and 0.992 for LDA, which brings the pure host to that functional's own volume. HSE06 took the coarser mesh, and its energies add r²SCAN's change from that to the finer one. TASK gave band edges alone. There is no spin–orbit coupling, and no vibration or temperature. Neighbours are listed out to 1.88 Å, or to 1.22 times the nearest one's distance if that is more.", "known_errors": "Against measured intrinsic, I2 and single Shockley faults in 20 semiconductors, the median error was 10% (6 mJ/m²) in r²SCAN, 11% in HSE06, 18% in PBEsol and 29% in LDA. r²SCAN missed by a factor of 1.7 to 4.6 in ZnO, where it was low, and in GaN, InN, BeO, ZnS and ZnSe, where it was high. Other stackings' energies weren't checked. Cells half as long again moved 14 faults' energies by 1.2 mJ/m² (0.5%) on average, and at most by 9 (2.5%). The effect of strain or of carriers hasn't been checked against measurements.", "fault_energy_mJ_per_m2": {"r2SCAN": 118, "HSE06": 140, "PBEsol": 76.2, "LDA": 91.0}, "agreement": "The methods agree on the sign. They span 63.8, or 60% of their mean size.", "band_edges": {"about": "These are one-electron levels of the repeated cell, with no exciton. Each shift is from the perfect crystal's edge, aligned by the atoms' potentials midway between faults, and a narrowing over the gap means that the bands overlap. r²SCAN looked for the edges at the crystal's valleys and along lines of the plane's zone, and the other functionals took its best k-points, which are in the cell's first two reciprocal vectors. A share is a level's within 4 Å of a fault's middle, where 17% of the atoms lie. A level that the fault binds weakly or repels depends on the faults' spacing. A shift away from the gap comes from the repetition, and a lone fault has none. Against 12 measured falls of an exciton's energy at stacking faults, HSE06's narrowing had a median error of 23% (0.03 eV). It was within 15% for six of seven faults in 4H-SiC and 78% too large for the (4,1) fault, and 31 to 52% too small in GaN, ZnO and GaAs. Other boundaries' levels weren't checked. Cells half as long again moved five narrowings by 0.02 eV (14%) on average, and more than doubled 3C-SiC's, which is polar.", "HSE06": {"perfect_gap_eV": 5.176, "narrowing_eV": -0.021, "last_filled_level": {"shift_eV": 0.015, "share_near_a_fault": 0.46, "k_in_the_plane": [0.0, 0.0]}, "first_empty_level": {"shift_eV": 0.037, "share_near_a_fault": 0.03, "k_in_the_plane": [0.365, 0.0]}}, "r2SCAN": {"perfect_gap_eV": 4.255, "narrowing_eV": 0.003, "last_filled_level": {"shift_eV": 0.037, "share_near_a_fault": 0.46, "k_in_the_plane": [0.0, 0.0]}, "first_empty_level": {"shift_eV": 0.035, "share_near_a_fault": 0.03, "k_in_the_plane": [0.365, 0.0]}}, "TASK": {"perfect_gap_eV": 4.231, "narrowing_eV": 0.004, "last_filled_level": {"shift_eV": 0.04, "share_near_a_fault": 0.45, "k_in_the_plane": [0.0, 0.0]}, "first_empty_level": {"shift_eV": 0.036, "share_near_a_fault": 0.03, "k_in_the_plane": [0.365, 0.0]}}, "agreement_on_the_narrowing": "A method is within 0.01 of zero, so the sign is unsure. They span 0.025, or 268% of their mean size."}, "at_the_fault_r2SCAN": {"energy_for_each_cell_of_the_plane_meV": 40.3, "area_of_that_cell_ang2": 5.49, "on_the_coarser_mesh_mJ_per_m2": 118, "expansion_along_the_normal_ang": 0.05, "layers_by_cubic_or_hexagonal_stacking": "ccccccccccchhcccccccccc", "nearest_inequivalent_atoms": [{"element": "C", "height_ang": -4.52, "stacking": "cubic", "neighbours_ang": "3 C at 1.546, 1 C at 1.588", "bader_charge_e": 0.0}, {"element": "C", "height_ang": -3.99, "stacking": "cubic", "neighbours_ang": "3 C at 1.546, 1 C at 1.587", "bader_charge_e": 0.0}, {"element": "C", "height_ang": -2.41, "stacking": "cubic", "neighbours_ang": "3 C at 1.547, 1 C at 1.587", "bader_charge_e": 0.01}, {"element": "C", "height_ang": -1.88, "stacking": "hexagonal", "neighbours_ang": "3 C at 1.547, 1 C at 1.611", "bader_charge_e": 0.0}, {"element": "C", "height_ang": -0.27, "stacking": "hexagonal", "neighbours_ang": "3 C at 1.548, 1 C at 1.611", "bader_charge_e": 0.0}]}, "perfect_crystal_r2SCAN": {"space_group": "Fd-3m (227)", "unstrained_cell_to_which_the_indices_refer": {"a_ang": 3.56, "b_ang": 3.56, "c_ang": 3.56, "alpha": 90.0, "beta": 90.0, "gamma": 90.0}, "bulk_modulus_at_fixed_shape_and_sites_GPa": 452, "unstrained_gap_eV": 4.36, "stress_xx_yy_zz_GPa_tension_positive": [1.5, 1.5, 33.3], "atoms": [{"element": "C", "neighbours_ang": "3 C at 1.546, 1 C at 1.589", "bader_charge_e": 0.0}]}, "structure_r2SCAN": {"space_group": "P-3m1 (164)", "cell_ang": [[2.517, 0.0, 0.0], [1.259, 2.18, 0.0], [0.0, 0.0, 48.739]], "atoms_ang": ["C 0.000 0.000 -0.024", "C 0.000 0.000 1.565", "C 2.517 1.453 2.093", "C 2.517 1.453 3.682", "C 1.259 0.727 4.210", "C 1.259 0.727 5.799", "C 0.000 0.000 6.327", "C 0.000 0.000 7.916", "C 2.517 1.453 8.444", "C 2.517 1.453 10.032", "C 1.259 0.727 10.561", "C 1.259 0.727 12.149", "C 0.000 0.000 12.678", "C 0.000 0.000 14.266", "C 2.517 1.453 14.795", "C 2.517 1.453 16.383", "C 1.259 0.727 16.912", "C 1.259 0.727 18.500", "C 0.000 0.000 19.028", "C 0.000 0.000 20.617", "C 2.517 1.453 21.145", "C 2.517 1.453 22.732", "C 1.259 0.727 23.263", "C 1.259 0.727 24.874", "C 2.517 1.453 25.406", "C 2.517 1.453 27.017", "C 1.259 0.727 27.548", "C 1.259 0.727 29.135", "C 0.000 0.000 29.663", "C 0.000 0.000 31.251", "C 2.517 1.453 31.780", "C 2.517 1.453 33.368", "C 1.259 0.727 33.897", "C 1.259 0.727 35.485", "C 0.000 0.000 36.013", "C 0.000 0.000 37.602", "C 2.517 1.453 38.130", "C 2.517 1.453 39.719", "C 1.259 0.727 40.247", "C 1.259 0.727 41.836", "C 0.000 0.000 42.364", "C 0.000 0.000 43.953", "C 2.517 1.453 44.481", "C 2.517 1.453 46.070", "C 1.259 0.727 46.598", "C 1.259 0.727 48.187"]}, "run_times": ["r²SCAN relaxation of the perfect crystal, in the DFT code (2 atoms): 6 s on 8 vCPUs (AMD EPYC).", "r²SCAN relaxation of a fault, with single points of it and of the perfect crystal, in the DFT code (46 atoms): 291 s on 16 vCPUs (Intel Xeon).", "HSE06 single points on r²SCAN's structures, in the DFT code (46 atoms): 322 s on 16 vCPUs (Intel Xeon).", "PBEsol search for the perfect crystal's volume, in the DFT code (2 atoms): 3 s on 8 vCPUs (AMD EPYC).", "PBEsol single points on r²SCAN's structures, in the DFT code (46 atoms): 47 s on 16 vCPUs (AMD EPYC).", "LDA search for the perfect crystal's volume, in the DFT code (2 atoms): 3 s on 8 vCPUs (AMD EPYC).", "LDA single points on r²SCAN's structures, in the DFT code (46 atoms): 99 s on 16 vCPUs (Intel Xeon).", "TASK single points on r²SCAN's structures, in the DFT code (46 atoms): 72 s on 16 vCPUs (AMD EPYC)."]}